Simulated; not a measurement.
{"series": "Ions by the loss of Cl from PClBrₙ, in the gas", "what_changes": "the number of Br ligands, n", "about": "These values are gathered from the members' own records, and the series may have further members that aren't given here. A pair of members is compared in the methods that have both. The methods disagree on it if two put it in opposite orders, each by more than any stated margin, and it's otherwise too close to tell if one is within that margin. Signs are counted likewise. A percentage is null where the mean size is within the margin. Agreement between methods doesn't show that they're right.", "quantities": [{"quantity": "the threshold at 0 K of dissociative attachment, with the electron on what is lost, in eV", "methods_and_checks": ["A threshold is the least energy that an electron has to bring for the parts at rest, with no barrier or resonance calculated, and a negative one means that the step gives out energy. Single points in PySCF, in a triple-zeta basis with diffuse functions (quadruple zeta for CCSD(T)), on ωB97X-D3(BJ) structures, with a shared spin–orbit shift and, unless the value is vertical, zero-point energy. A member may never have been made. Each ion has the lowest form that any start reached. Other isomers weren't searched for, and may lie lower. Thresholds of attachment aren't checked against measurements."], "members": [{"member": "e⁻ + PCl → P + Cl⁻", "ωB97M-V": -0.15, "PBE0-D3(BJ)": -0.05, "r²SCAN-D4": -0.07, "B2GP-PLYP-D3(BJ)": -0.24, "CCSD(T)": -0.33}, {"member": "e⁻ + PClBr2 → PBr2 + Cl⁻", "ωB97M-V": -0.32, "PBE0-D3(BJ)": -0.34, "r²SCAN-D4": -0.4, "B2GP-PLYP-D3(BJ)": -0.38, "CCSD(T)": -0.37}], "agreement": {"margin": 0.05, "all methods": {"on_each_member's_sign": {"agree": 1, "disagree": 0, "too_close_to_tell": 1}, "on_each_pair's_order": {"agree": 0, "disagree": 0, "too_close_to_tell": 1}}, "PBE0-D3(BJ) against ωB97M-V": {"on_each_member's_sign": {"agree": 1, "disagree": 0, "too_close_to_tell": 1}, "on_each_pair's_order": {"agree": 1, "disagree": 0}, "mean_difference": 0.04, "mean_absolute_difference_as_percent_of_the_mean_size": 25.5, "mean_absolute_difference_in_changes_between_members_as_percent_of_their_mean_size": 70.6}, "r²SCAN-D4 against ωB97M-V": {"on_each_member's_sign": {"agree": 2, "disagree": 0}, "on_each_pair's_order": {"agree": 1, "disagree": 0}, "mean_difference": 0.0, "mean_absolute_difference_as_percent_of_the_mean_size": 34.0, "mean_absolute_difference_in_changes_between_members_as_percent_of_their_mean_size": 94.1}, "B2GP-PLYP-D3(BJ) against ωB97M-V": {"on_each_member's_sign": {"agree": 2, "disagree": 0}, "on_each_pair's_order": {"agree": 1, "disagree": 0}, "mean_difference": -0.075, "mean_absolute_difference_as_percent_of_the_mean_size": 31.9, "mean_absolute_difference_in_changes_between_members_as_percent_of_their_mean_size": 17.6}, "CCSD(T) against ωB97M-V": {"on_each_member's_sign": {"agree": 2, "disagree": 0}, "on_each_pair's_order": {"agree": 0, "disagree": 0, "too_close_to_tell": 1}, "mean_difference": -0.115, "mean_absolute_difference_as_percent_of_the_mean_size": 48.9, "mean_absolute_difference_in_changes_between_members_as_percent_of_their_mean_size": 76.5}}}, {"quantity": "the threshold at 0 K of dissociative ionisation, in eV", "methods_and_checks": ["A threshold is the least energy that an electron has to bring for the parts at rest, with no barrier or resonance calculated, and a negative one means that the step gives out energy. Single points in PySCF, in a triple-zeta basis with diffuse functions (quadruple zeta for CCSD(T)), on ωB97X-D3(BJ) structures, with a shared spin–orbit shift and, unless the value is vertical, zero-point energy. A member may never have been made. Each ion has the lowest form that any start reached. Other isomers weren't searched for, and may lie lower. The check that follows covers only the members that are marked as within it. On 16 measured thresholds of dissociative ionisation (of halomethanes, three hydrides and three carbonyls), ωB97M-V is off by a mean of 0.25 eV (2.1%), which passes the limit of 3% that was set beforehand, as do its trends."], "members": [{"member": "e⁻ + PCl → P⁺ + Cl + 2 e⁻", "ωB97M-V": 13.69, "PBE0-D3(BJ)": 13.99, "r²SCAN-D4": 14.12, "B2GP-PLYP-D3(BJ)": 13.62, "CCSD(T)": 13.68}, {"member": "e⁻ + PClBr2 → PBr2⁺ + Cl + 2 e⁻", "ωB97M-V": 11.63, "PBE0-D3(BJ)": 11.67, "r²SCAN-D4": 11.64, "B2GP-PLYP-D3(BJ)": 11.53, "CCSD(T)": 11.56}], "agreement": {"margin": 0.05, "all methods": {"on_each_member's_sign": {"agree": 2, "disagree": 0}, "on_each_pair's_order": {"agree": 1, "disagree": 0}}, "PBE0-D3(BJ) against ωB97M-V": {"on_each_member's_sign": {"agree": 2, "disagree": 0}, "on_each_pair's_order": {"agree": 1, "disagree": 0}, "mean_difference": 0.17, "mean_absolute_difference_as_percent_of_the_mean_size": 1.3, "mean_absolute_difference_in_changes_between_members_as_percent_of_their_mean_size": 12.6}, "r²SCAN-D4 against ωB97M-V": {"on_each_member's_sign": {"agree": 2, "disagree": 0}, "on_each_pair's_order": {"agree": 1, "disagree": 0}, "mean_difference": 0.22, "mean_absolute_difference_as_percent_of_the_mean_size": 1.7, "mean_absolute_difference_in_changes_between_members_as_percent_of_their_mean_size": 20.4}, "B2GP-PLYP-D3(BJ) against ωB97M-V": {"on_each_member's_sign": {"agree": 2, "disagree": 0}, "on_each_pair's_order": {"agree": 1, "disagree": 0}, "mean_difference": -0.085, "mean_absolute_difference_as_percent_of_the_mean_size": 0.7, "mean_absolute_difference_in_changes_between_members_as_percent_of_their_mean_size": 1.5}, "CCSD(T) against ωB97M-V": {"on_each_member's_sign": {"agree": 2, "disagree": 0}, "on_each_pair's_order": {"agree": 1, "disagree": 0}, "mean_difference": -0.04, "mean_absolute_difference_as_percent_of_the_mean_size": 0.3, "mean_absolute_difference_in_changes_between_members_as_percent_of_their_mean_size": 2.9}}}, {"quantity": "the threshold at 0 K of dissociative attachment, with the electron on what remains, in eV", "methods_and_checks": ["A threshold is the least energy that an electron has to bring for the parts at rest, with no barrier or resonance calculated, and a negative one means that the step gives out energy. Single points in PySCF, in a triple-zeta basis with diffuse functions (quadruple zeta for CCSD(T)), on ωB97X-D3(BJ) structures, with a shared spin–orbit shift and, unless the value is vertical, zero-point energy. A member may never have been made. Each ion has the lowest form that any start reached. Other isomers weren't searched for, and may lie lower. Thresholds of attachment aren't checked against measurements."], "members": [{"member": "e⁻ + PCl → P⁻ + Cl", "ωB97M-V": 2.65, "PBE0-D3(BJ)": 2.71, "r²SCAN-D4": 2.74, "B2GP-PLYP-D3(BJ)": 2.61, "CCSD(T)": 2.51}, {"member": "e⁻ + PClBr2 → PBr2⁻ + Cl", "ωB97M-V": 1.42, "PBE0-D3(BJ)": 1.49, "r²SCAN-D4": 1.55, "B2GP-PLYP-D3(BJ)": 1.38, "CCSD(T)": 1.28}], "agreement": {"margin": 0.05, "all methods": {"on_each_member's_sign": {"agree": 2, "disagree": 0}, "on_each_pair's_order": {"agree": 1, "disagree": 0}}, "PBE0-D3(BJ) against ωB97M-V": {"on_each_member's_sign": {"agree": 2, "disagree": 0}, "on_each_pair's_order": {"agree": 1, "disagree": 0}, "mean_difference": 0.065, "mean_absolute_difference_as_percent_of_the_mean_size": 3.2, "mean_absolute_difference_in_changes_between_members_as_percent_of_their_mean_size": 0.8}, "r²SCAN-D4 against ωB97M-V": {"on_each_member's_sign": {"agree": 2, "disagree": 0}, "on_each_pair's_order": {"agree": 1, "disagree": 0}, "mean_difference": 0.11, "mean_absolute_difference_as_percent_of_the_mean_size": 5.4, "mean_absolute_difference_in_changes_between_members_as_percent_of_their_mean_size": 3.3}, "B2GP-PLYP-D3(BJ) against ωB97M-V": {"on_each_member's_sign": {"agree": 2, "disagree": 0}, "on_each_pair's_order": {"agree": 1, "disagree": 0}, "mean_difference": -0.04, "mean_absolute_difference_as_percent_of_the_mean_size": 2.0, "mean_absolute_difference_in_changes_between_members_as_percent_of_their_mean_size": 0.0}, "CCSD(T) against ωB97M-V": {"on_each_member's_sign": {"agree": 2, "disagree": 0}, "on_each_pair's_order": {"agree": 1, "disagree": 0}, "mean_difference": -0.14, "mean_absolute_difference_as_percent_of_the_mean_size": 6.9, "mean_absolute_difference_in_changes_between_members_as_percent_of_their_mean_size": 0.0}}}]}